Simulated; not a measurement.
{"formula": "C2H4CdCl2N4", "space_group": "P2_1/c", "property": "band gap under pressure", "method": {"name": "r²SCAN+rVV10, from cells of slightly less and more volume with the shape and atoms relaxed, at 0 K", "program": "dft", "known_error": "In our tests of r²SCAN on nine mostly stiff crystals without moments, the gap's dE/d ln V was on average 1.0 eV from the measured one and its dE/dP 7 meV per GPa, though a soft crystal's error per GPa can be many times that."}, "notes": ["The remaining notes are on the crystal's structure and ground state.", "The gap in r²SCAN+rVV10 is typically 20 to 30% too narrow, by our tests."], "caution": "Some of these results are doubtful; see the notes after them.", "values": {"gap_slope_with_pressure_meV_per_GPa": 24.0, "gap_slope_with_log_volume_eV": -0.57, "least_direct_gap_slope_with_log_volume_eV": null, "hydrostatic_bulk_modulus_GPa": 23.7}, "structure": {"cell": {"a": 6.73, "b": 8.959, "c": 11.732, "beta": 116.37}, "sites": [["Cd", "4e", 0.2269, 0.0971, 0.4736], ["C", "4e", 0.222, 0.1806, 0.1919], ["C", "4e", 0.2489, 0.031, 0.0422], ["N", "4e", 0.215, 0.1681, 0.0803], ["N", "4e", 0.2266, 0.0174, 0.9247], ["N", "4e", 0.2241, 0.1994, 0.291], ["N", "4e", 0.299, 0.5881, 0.6168], ["H", "4e", 0.2002, 0.1073, 0.8674], ["H", "4e", 0.2549, 0.5822, 0.3936], ["H", "4e", 0.3113, 0.5843, 0.7062], ["H", "4e", 0.3127, 0.6897, 0.5832], ["Cl", "4e", 0.199, 0.5568, 0.1525], ["Cl", "4e", 0.3442, 0.6564, 0.9037]], "relaxed_in": "r²SCAN+rVV10", "starting_structure": "a measured one from the Crystallography Open Database"}, "ground_state": {"method": "r²SCAN+rVV10", "program": "dft", "energy_above_hull_meV_per_atom": 83, "band_gap_eV": 4.75, "magnetic_order": "none"}, "notes_on_the_results": {"notes": ["With 2% less and more volume (steps of 0.02 in ln V), and the shape and atoms relaxed, the pressure changes by +0.51 and −0.44 GPa, which is a bulk modulus of 23.7 GPa. Each 1% of volume changes a by 0.48%, b by 0.16% and c by 0.10%, and the angles too.", "The r²SCAN+rVV10 gap changes by +9 meV when squeezed and by −14 meV when stretched, so dE/d ln V is −0.57 eV and dE/dP is 24.0 meV per GPa.", "The least direct gap changes by 0 meV when squeezed and by −21 meV when stretched. Those make no single slope. The squeezed side alone gives a dE/d ln V of 0.00 eV and the stretched side −1.04, and neither counts as a result.", "A slope of under 1 eV in the volume is within the method's error, so even its sign is unsure."]}, "run_times": {"this_property": ["r²SCAN+rVV10 relaxation in a fixed cell, 9 runs (52 atoms, 72 k-points): from 32 s (4 steps) to 1.9 min (7 steps) on 16 vCPUs, summing to 9.0 min.", "r²SCAN+rVV10 single point with band energies, 3 runs (52 atoms, 16 k-points): from 23 s (bands at 51 k-points) to 35 s (bands at 52 k-points) on 16 vCPUs, summing to 87 s.", "Together these used 2.8 vCPU-hours."]}}